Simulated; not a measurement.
{"material": "amorphous Al₀.₉Si₀.₁O₁.₅₅ on GaN", "family": "amorphous insulators on GaN and silicon carbide", "design": {"channel": "GaN", "host": "Al", "guest": "Si", "share": 0.1, "nitrogen": 0}, "what": "one periodic stack of amorphous Al₀.₉Si₀.₁O₁.₅₅ and GaN(0001), with two interfaces", "formula": "Al46Ga120H18N120O88Si5", "method": "Quenched from the melt with the learned potential PET-MAD, and partly relaxed in r²SCAN with the channel's inner planes held. The barriers use this stack's line-up, HSE06 edges for the channel, and dielectric-dependent PBE0 edges for the vibrating glass. The channel is two mirrored halves, whose backs are capped with hydrogen and face each other across a gap.", "check_against_measurements": {"summary": "Barriers for holes were compared with 18 photoemission values from three groups, mostly of simple oxides on GaN. A change of insulator within one group's values was 0.63 eV off, against 1.03 eV for predicting no change, but among the metal oxides alone it was hardly better than predicting no change. Barriers for electrons failed the same check (1.6 eV off, no better than no change), and oxynitrides, the interface's own dipole and the other properties are unchecked.", "properties": {"barrier for holes": {"bar": "missed, with an error in a change of 0.63 eV, where 0.5 was allowed and predicting no change gives 1.03", "least_change_taken_as_resolved": "0.65 eV"}}, "failed": {"barrier for electrons": "an error in a change of 1.63 eV, against a bar of 0.50 and 1.60 for predicting no change"}}, "caveats": ["The hybrid's gaps of these glasses can miss those of real films by about 2 eV either way. Silica's is 9.9 eV against a measured 8.9 (Afanas'ev and Stesmans, 2000), and MgO's barriers on GaN are 2.3 eV for holes and 0.1 for electrons, against a measured 1.2 and 2.8 (Supardan and colleagues, 2019)."], "caution": "Some of these results are doubtful; see the notes after them.", "against_photoemission": "This very pair wasn't compared. In the check's Al₂O₃ on GaN, the insulator's conduction edge over the channel's valence edge is 0.13 eV above the median of 3 series of measurements (whose values span 0.8 eV), and the barrier for holes is within 0.1 eV of the median of 2 series of measurements (whose values span 0.8 eV). This design may miss by another amount.", "quench_ps": 13.8, "barriers_ev": {"electrons": 2.807, "holes": 1.541}, "r2scan_gap_at_one_k_point_ev": 1.967, "largest_force_left_ev_angstrom": 0.067, "structure_from_learned_potential": {"lattice_angstrom": [[9.567, 5.524, 0.0], [-9.567, 5.524, 0.0], [0.0, 0.0, 45.211]], "sites_fractional": [["Ga", 0.9942, 0.5039, 0.6209], ["Ga", 0.169, 0.8395, 0.6198], ["Ga", 0.0057, 0.0076, 0.6182], ["Ga", 0.1722, 0.3396, 0.6159], ["Ga", 0.3261, 0.6643, 0.6256], ["Ga", 0.3339, 0.1712, 0.6175], ["Ga", 0.5024, 0.5193, 0.6217], ["Ga", 0.6726, 0.8437, 0.6218], ["Ga", 0.506, 0.0067, 0.6223], ["Ga", 0.6643, 0.339, 0.6186], ["Ga", 0.8333, 0.6742, 0.6172], ["Ga", 0.8421, 0.1767, 0.6206], ["N", 0.1648, 0.67, 0.608], ["N", 0.3398, 0.0053, 0.6059], ["N", 0.1696, 0.1703, 0.6034], ["N", 0.336, 0.5107, 0.6055], ["N", 0.4977, 0.833, 0.6094], ["N", 0.4985, 0.3447, 0.6074], ["N", 0.6677, 0.6777, 0.6057], ["N", 0.8371, 0.0068, 0.6063], ["N", 0.6731, 0.1753, 0.6068], ["N", 0.8296, 0.5039, 0.6044], ["N", 0.0025, 0.8395, 0.6055], ["N", 0.0037, 0.3426, 0.606], ["Ga", 0.1672, 0.6666, 0.5641], ["Ga", 0.3347, 0.0001, 0.563], ["Ga", 0.1669, 0.1666, 0.5614], ["Ga", 0.3347, 0.5029, 0.563], ["Ga", 0.4988, 0.8321, 0.5649], ["Ga", 0.4999, 0.3357, 0.5632], ["Ga", 0.6661, 0.668, 0.5629], ["Ga", 0.8332, 0.0002, 0.563], ["Ga", 0.6674, 0.1673, 0.5634], ["Ga", 0.8333, 0.5001, 0.5622], ["Ga", 0.0008, 0.8342, 0.5625], ["Ga", 0.9996, 0.3345, 0.5629], ["N", 0.0, 0.5, 0.549], ["N", 0.1667, 0.8333, 0.549], ["N", 0.0, 0.0, 0.549], ["N", 0.1667, 0.3333, 0.549], ["N", 0.3333, 0.6667, 0.549], ["N", 0.3333, 0.1667, 0.549], ["N", 0.5, 0.5, 0.549], ["N", 0.6667, 0.8333, 0.549], ["N", 0.5, 0.0, 0.549], ["N", 0.6667, 0.3333, 0.549], ["N", 0.8333, 0.6667, 0.549], ["N", 0.8333, 0.1667, 0.549], ["Ga", 0.0, 0.5, 0.5057], ["Ga", 0.1667, 0.8333, 0.5057], ["Ga", 0.0, 0.0, 0.5057], ["Ga", 0.1667, 0.3333, 0.5057], ["Ga", 0.3333, 0.6667, 0.5057], ["Ga", 0.3333, 0.1667, 0.5057], ["Ga", 0.5, 0.5, 0.5057], ["Ga", 0.6667, 0.8333, 0.5057], ["Ga", 0.5, 0.0, 0.5057], ["Ga", 0.6667, 0.3333, 0.5057], ["Ga", 0.8333, 0.6667, 0.5057], ["Ga", 0.8333, 0.1667, 0.5057], ["N", 0.1667, 0.6667, 0.4915], ["N", 0.3333, 1.0, 0.4915], ["N", 0.1667, 0.1667, 0.4915], ["N", 0.3333, 0.5, 0.4915], ["N", 0.5, 0.8333, 0.4915], ["N", 0.5, 0.3333, 0.4915], ["N", 0.6667, 0.6667, 0.4915], ["N", 0.8333, 1.0, 0.4915], ["N", 0.6667, 0.1667, 0.4915], ["N", 0.8333, 0.5, 0.4915], ["N", 0.0, 0.8333, 0.4915], ["N", 1.0, 0.3333, 0.4915], ["Ga", 0.1667, 0.6667, 0.4483], ["Ga", 0.3333, 1.0, 0.4483], ["Ga", 0.1667, 0.1667, 0.4483], ["Ga", 0.3333, 0.5, 0.4483], ["Ga", 0.5, 0.8333, 0.4483], ["Ga", 0.5, 0.3333, 0.4483], ["Ga", 0.6667, 0.6667, 0.4483], ["Ga", 0.8333, 1.0, 0.4483], ["Ga", 0.6667, 0.1667, 0.4483], ["Ga", 0.8333, 0.5, 0.4483], ["Ga", 0.0, 0.8333, 0.4483], ["Ga", 1.0, 0.3333, 0.4483], ["N", 0.0, 0.5, 0.4341], ["N", 0.1667, 0.8333, 0.4341], ["N", 0.0, 0.0, 0.4341], ["N", 0.1667, 0.3333, 0.4341], ["N", 0.3333, 0.6667, 0.4341], ["N", 0.3333, 0.1667, 0.4341], ["N", 0.5, 0.5, 0.4341], ["N", 0.6667, 0.8333, 0.4341], ["N", 0.5, 0.0, 0.4341], ["N", 0.6667, 0.3333, 0.4341], ["N", 0.8333, 0.6667, 0.4341], ["N", 0.8333, 0.1667, 0.4341], ["Ga", 0.0, 0.5, 0.3908], ["Ga", 0.1667, 0.8333, 0.3908], ["Ga", 0.0, 0.0, 0.3908], ["Ga", 0.1667, 0.3333, 0.3908], ["Ga", 0.3333, 0.6667, 0.3908], ["Ga", 0.3333, 0.1667, 0.3908], ["Ga", 0.5, 0.5, 0.3908], ["Ga", 0.6667, 0.8333, 0.3908], ["Ga", 0.5, 0.0, 0.3908], ["Ga", 0.6667, 0.3333, 0.3908], ["Ga", 0.8333, 0.6667, 0.3908], ["Ga", 0.8333, 0.1667, 0.3908], ["N", 0.1667, 0.6667, 0.3767], ["N", 0.3333, 1.0, 0.3767], ["N", 0.1667, 0.1667, 0.3767], ["N", 0.3333, 0.5, 0.3767], ["N", 0.5, 0.8333, 0.3767], ["N", 0.5, 0.3333, 0.3767], ["N", 0.6667, 0.6667, 0.3767], ["N", 0.8333, 1.0, 0.3767], ["N", 0.6667, 0.1667, 0.3767], ["N", 0.8333, 0.5, 0.3767], ["N", 0.0, 0.8333, 0.3767], ["N", 1.0, 0.3333, 0.3767], ["H", 0.3333, 1.0, 0.3541], ["H", 0.1667, 0.1667, 0.3541], ["H", 0.3333, 0.5, 0.3541], ["H", 0.5, 0.8333, 0.3541], ["H", 0.6667, 0.6667, 0.3541], ["H", 0.6667, 0.1667, 0.3541], ["H", 0.8333, 0.5, 0.3541], ["H", 0.0, 0.8333, 0.3541], ["H", 1.0, 0.3333, 0.3541], ["Ga", 0.995, 0.4922, 0.002], ["Ga", 0.1635, 0.8307, 0.0009], ["Ga", 0.0016, 0.0042, 0.9989], ["Ga", 0.1627, 0.3292, 0.001], ["Ga", 0.3316, 0.6602, 0.0053], ["Ga", 0.3275, 0.16, 0.999], ["Ga", 0.4976, 0.4915, 0.9954], ["Ga", 0.6767, 0.8349, 0.9965], ["Ga", 0.5016, 0.9935, 0.9989], ["Ga", 0.6601, 0.3294, 0.002], ["Ga", 0.832, 0.66, 0.9983], ["Ga", 0.8303, 0.1682, 0.0034], ["N", 0.1654, 0.6625, 0.0143], ["N", 0.334, 0.9945, 0.0132], ["N", 0.166, 0.1641, 0.0148], ["N", 0.3361, 0.4965, 0.0137], ["N", 0.5034, 0.8263, 0.0126], ["N", 0.4929, 0.3282, 0.0141], ["N", 0.6642, 0.6631, 0.0111], ["N", 0.8328, 0.9982, 0.014], ["N", 0.6595, 0.1629, 0.0155], ["N", 0.8293, 0.4962, 0.015], ["N", 0.9951, 0.832, 0.0132], ["N", 0.9978, 0.332, 0.0165], ["Ga", 0.1658, 0.6662, 0.0582], ["Ga", 0.3342, 0.0002, 0.0569], ["Ga", 0.1667, 0.1659, 0.0575], ["Ga", 0.3346, 0.4983, 0.0575], ["Ga", 0.5023, 0.8339, 0.0573], ["Ga", 0.4985, 0.3328, 0.057], ["Ga", 0.6657, 0.6659, 0.0558], ["Ga", 0.8334, 0.9989, 0.0573], ["Ga", 0.6655, 0.1665, 0.0581], ["Ga", 0.8324, 0.4998, 0.0578], ["Ga", 0.9985, 0.8334, 0.0568], ["Ga", 0.0001, 0.3334, 0.0586], ["N", 0.0, 0.5, 0.0716], ["N", 0.1667, 0.8333, 0.0716], ["N", 0.0, 0.0, 0.0716], ["N", 0.1667, 0.3333, 0.0716], ["N", 0.3333, 0.6667, 0.0716], ["N", 0.3333, 0.1667, 0.0716], ["N", 0.5, 0.5, 0.0716], ["N", 0.6667, 0.8333, 0.0716], ["N", 0.5, 0.0, 0.0716], ["N", 0.6667, 0.3333, 0.0716], ["N", 0.8333, 0.6667, 0.0716], ["N", 0.8333, 0.1667, 0.0716], ["Ga", 0.0, 0.5, 0.1149], ["Ga", 0.1667, 0.8333, 0.1149], ["Ga", 0.0, 0.0, 0.1149], ["Ga", 0.1667, 0.3333, 0.1149], ["Ga", 0.3333, 0.6667, 0.1149], ["Ga", 0.3333, 0.1667, 0.1149], ["Ga", 0.5, 0.5, 0.1149], ["Ga", 0.6667, 0.8333, 0.1149], ["Ga", 0.5, 0.0, 0.1149], ["Ga", 0.6667, 0.3333, 0.1149], ["Ga", 0.8333, 0.6667, 0.1149], ["Ga", 0.8333, 0.1667, 0.1149], ["N", 0.1667, 0.6667, 0.1291], ["N", 0.3333, 1.0, 0.1291], ["N", 0.1667, 0.1667, 0.1291], ["N", 0.3333, 0.5, 0.1291], ["N", 0.5, 0.8333, 0.1291], ["N", 0.5, 0.3333, 0.1291], ["N", 0.6667, 0.6667, 0.1291], ["N", 0.8333, 1.0, 0.1291], ["N", 0.6667, 0.1667, 0.1291], ["N", 0.8333, 0.5, 0.1291], ["N", 0.0, 0.8333, 0.1291], ["N", 1.0, 0.3333, 0.1291], ["Ga", 0.1667, 0.6667, 0.1723], ["Ga", 0.3333, 1.0, 0.1723], ["Ga", 0.1667, 0.1667, 0.1723], ["Ga", 0.3333, 0.5, 0.1723], ["Ga", 0.5, 0.8333, 0.1723], ["Ga", 0.5, 0.3333, 0.1723], ["Ga", 0.6667, 0.6667, 0.1723], ["Ga", 0.8333, 1.0, 0.1723], ["Ga", 0.6667, 0.1667, 0.1723], ["Ga", 0.8333, 0.5, 0.1723], ["Ga", 0.0, 0.8333, 0.1723], ["Ga", 1.0, 0.3333, 0.1723], ["N", 0.0, 0.5, 0.1865], ["N", 0.1667, 0.8333, 0.1865], ["N", 0.0, 0.0, 0.1865], ["N", 0.1667, 0.3333, 0.1865], ["N", 0.3333, 0.6667, 0.1865], ["N", 0.3333, 0.1667, 0.1865], ["N", 0.5, 0.5, 0.1865], ["N", 0.6667, 0.8333, 0.1865], ["N", 0.5, 0.0, 0.1865], ["N", 0.6667, 0.3333, 0.1865], ["N", 0.8333, 0.6667, 0.1865], ["N", 0.8333, 0.1667, 0.1865], ["Ga", 0.0, 0.5, 0.2298], ["Ga", 0.1667, 0.8333, 0.2298], ["Ga", 0.0, 0.0, 0.2298], ["Ga", 0.1667, 0.3333, 0.2298], ["Ga", 0.3333, 0.6667, 0.2298], ["Ga", 0.3333, 0.1667, 0.2298], ["Ga", 0.5, 0.5, 0.2298], ["Ga", 0.6667, 0.8333, 0.2298], ["Ga", 0.5, 0.0, 0.2298], ["Ga", 0.6667, 0.3333, 0.2298], ["Ga", 0.8333, 0.6667, 0.2298], ["Ga", 0.8333, 0.1667, 0.2298], ["N", 0.1667, 0.6667, 0.2439], ["N", 0.3333, 1.0, 0.2439], ["N", 0.1667, 0.1667, 0.2439], ["N", 0.3333, 0.5, 0.2439], ["N", 0.5, 0.8333, 0.2439], ["N", 0.5, 0.3333, 0.2439], ["N", 0.6667, 0.6667, 0.2439], ["N", 0.8333, 1.0, 0.2439], ["N", 0.6667, 0.1667, 0.2439], ["N", 0.8333, 0.5, 0.2439], ["N", 0.0, 0.8333, 0.2439], ["N", 1.0, 0.3333, 0.2439], ["H", 0.3333, 1.0, 0.2665], ["H", 0.1667, 0.1667, 0.2665], ["H", 0.3333, 0.5, 0.2665], ["H", 0.5, 0.8333, 0.2665], ["H", 0.6667, 0.6667, 0.2665], ["H", 0.6667, 0.1667, 0.2665], ["H", 0.8333, 0.5, 0.2665], ["H", 0.0, 0.8333, 0.2665], ["H", 1.0, 0.3333, 0.2665], ["O", 0.7773, 0.9848, 0.8609], ["Al", 0.6512, 0.2014, 0.8001], ["O", 0.5087, 0.1718, 0.7073], ["O", 0.2733, 0.6111, 0.8725], ["O", 0.1975, 0.1886, 0.9126], ["O", 0.2844, 0.262, 0.8048], ["O", 0.6945, 0.6282, 0.9071], ["Al", 0.275, 0.9793, 0.7326], ["O", 0.5132, 0.8197, 0.8415], ["O", 0.5986, 0.0289, 0.8111], ["Al", 0.5047, 0.5351, 0.9181], ["Al", 0.0625, 0.8049, 0.8923], ["Al", 0.4261, 0.6431, 0.8519], ["O", 0.9249, 0.7945, 0.7325], ["O", 0.6109, 0.5549, 0.8214], ["O", 0.8918, 0.1694, 0.6598], ["Al", 0.5181, 0.9977, 0.6976], ["O", 0.9741, 0.2076, 0.9152], ["O", 0.2202, 0.9456, 0.9087], ["O", 0.0134, 0.1938, 0.8128], ["Al", 0.3159, 0.3129, 0.8856], ["Al", 0.3141, 0.7071, 0.7021], ["Al", 0.054, 0.1985, 0.6781], ["Al", 0.6567, 0.779, 0.7571], ["O", 0.0662, 0.0467, 0.6585], ["O", 0.9089, 0.5821, 0.7557], ["O", 0.5477, 0.9833, 0.9604], ["Al", 0.791, 0.2018, 0.7404], ["O", 0.5196, 0.2229, 0.8171], ["Al", 0.6338, 0.0069, 0.8503], ["O", 0.9245, 0.4803, 0.659], ["O", 0.8188, 0.3229, 0.8139], ["O", 0.8235, 0.5366, 0.7049], ["O", 0.1712, 0.8723, 0.6597], ["O", 0.5551, 0.0377, 0.6605], ["O", 0.4222, 0.477, 0.7661], ["Al", 0.8045, 0.3624, 0.8525], ["Al", 0.2285, 0.5752, 0.799], ["Al", 0.9794, 0.3275, 0.7986], ["O", 0.9691, 0.8734, 0.9141], ["Al", 0.5842, 0.7237, 0.6851], ["Al", 0.3052, 0.4573, 0.6815], ["Al", 0.7838, 0.7062, 0.8098], ["O", 0.9752, 0.5195, 0.9618], ["O", 0.428, 0.0294, 0.8605], ["O", 0.6279, 0.6723, 0.7206], ["Si", 0.3894, 0.1223, 0.8386], ["Al", 0.002, 0.7616, 0.7644], ["O", 0.9562, 0.3789, 0.8726], ["Al", 0.7649, 0.6071, 0.7378], ["Al", 0.4375, 0.4547, 0.8029], ["O", 0.7481, 0.4752, 0.8617], ["Al", 0.1488, 0.8192, 0.8211], ["O", 0.1077, 0.7808, 0.8576], ["O", 0.4736, 0.3617, 0.9056], ["O", 0.6039, 0.4341, 0.738], ["O", 0.3452, 0.8918, 0.713], ["O", 0.0673, 0.0592, 0.766], ["Al", 0.5711, 0.8822, 0.9306], ["Al", 0.6653, 0.1649, 0.9409], ["Al", 0.7832, 0.0311, 0.6842], ["O", 0.0342, 0.021, 0.8491], ["O", 0.5218, 0.7896, 0.7736], ["O", 0.7915, 0.3223, 0.9194], ["O", 0.0891, 0.4756, 0.8231], ["O", 0.7161, 0.0479, 0.917], ["Al", 0.1264, 0.4511, 0.8597], ["O", 0.9974, 0.6428, 0.9148], ["Al", 0.6716, 0.5797, 0.8648], ["O", 0.4317, 0.8563, 0.9056], ["O", 0.1453, 0.3531, 0.9635], ["O", 0.6461, 0.3739, 0.6613], ["Al", 0.9633, 0.9697, 0.7328], ["O", 0.2599, 0.011, 0.8149], ["Al", 0.1505, 0.1946, 0.8355], ["O", 0.1988, 0.3251, 0.6549], ["O", 0.9298, 0.3584, 0.7265], ["Al", 0.87, 0.0697, 0.9415], ["Al", 0.4701, 0.4914, 0.7302], ["Al", 0.8083, 0.7565, 0.9318], ["O", 0.5064, 0.1399, 0.9218], ["O", 0.173, 0.0192, 0.7079], ["O", 0.3195, 0.1991, 0.8569], ["O", 0.1283, 0.453, 0.7706], ["O", 0.6524, 0.3246, 0.9601], ["O", 0.8084, 0.9428, 0.7527], ["Al", 0.3326, 0.651, 0.9106], ["Al", 0.4728, 0.8477, 0.8041], ["O", 0.5016, 0.8161, 0.6967], ["Al", 0.8206, 0.4754, 0.9387], ["O", 0.6557, 0.2181, 0.7606], ["O", 0.1422, 0.3294, 0.7051], ["O", 0.813, 0.6318, 0.9572], ["O", 0.3612, 0.5562, 0.8175], ["Al", 0.1504, 0.3077, 0.9283], ["O", 0.2263, 0.6456, 0.9393], ["O", 0.4932, 0.4519, 0.9559], ["O", 0.0133, 0.0412, 0.958], ["O", 0.8293, 0.9033, 0.8092], ["O", 0.7139, 0.8681, 0.6638], ["O", 0.4993, 0.5621, 0.8725], ["O", 0.1401, 0.6046, 0.7188], ["O", 0.4126, 0.3773, 0.6978], ["O", 0.2983, 0.4563, 0.9121], ["O", 0.9764, 0.7562, 0.8032], ["Al", 0.481, 0.2777, 0.6821], ["O", 0.3437, 0.5585, 0.7168], ["O", 0.816, 0.1684, 0.9639], ["O", 0.1767, 0.8847, 0.7626], ["O", 0.8068, 0.7554, 0.8508], ["O", 0.3366, 0.1504, 0.66], ["O", 0.8093, 0.6513, 0.657], ["O", 0.6976, 0.0772, 0.7118], ["O", 0.1312, 0.806, 0.9612], ["Al", 0.3946, 0.9939, 0.8994], ["Si", 0.8678, 0.9263, 0.8454], ["Al", 0.9143, 0.0555, 0.7846], ["O", 0.314, 0.1452, 0.9583], ["Al", 0.2369, 0.107, 0.7826], ["Al", 0.5371, 0.2554, 0.7425], ["Al", 0.8439, 0.226, 0.8952], ["O", 0.9362, 0.0586, 0.7035], ["O", 0.365, 0.1402, 0.755], ["Al", 0.9587, 0.5273, 0.7242], ["Al", 0.4736, 0.2747, 0.9388], ["O", 0.1916, 0.3323, 0.861], ["O", 0.276, 0.6162, 0.6654], ["Si", 0.1834, 0.0125, 0.6724], ["Si", 0.0941, 0.6633, 0.9439], ["O", 0.7401, 0.8679, 0.9523], ["O", 0.7312, 0.6793, 0.7717], ["O", 0.8745, 0.1876, 0.7717], ["O", 0.714, 0.18, 0.8656], ["Al", 0.1449, 0.0301, 0.9318], ["O", 0.4987, 0.6954, 0.9276], ["Al", 0.1369, 0.4426, 0.7312], ["O", 0.2766, 0.7572, 0.8051], ["O", 0.4899, 0.5773, 0.6609], ["Si", 0.8051, 0.5141, 0.6696]]}, "structure_after_r2scan": {"lattice_angstrom": [[9.567, 5.524, 0.0], [-9.567, 5.524, 0.0], [0.0, 0.0, 45.211]], "sites_fractional": [["Ga", 0.9945, 0.5023, 0.621], ["Ga", 0.169, 0.8382, 0.62], ["Ga", 0.0063, 0.0065, 0.6188], ["Ga", 0.1727, 0.3385, 0.6166], ["Ga", 0.3262, 0.663, 0.6259], ["Ga", 0.3343, 0.1699, 0.618], ["Ga", 0.5024, 0.5177, 0.6222], ["Ga", 0.6728, 0.8422, 0.6224], ["Ga", 0.5054, 0.0047, 0.6227], ["Ga", 0.6648, 0.3378, 0.6191], ["Ga", 0.8332, 0.6724, 0.6178], ["Ga", 0.842, 0.1748, 0.6215], ["N", 0.1649, 0.6688, 0.6081], ["N", 0.3396, 0.0043, 0.606], ["N", 0.1701, 0.1693, 0.6037], ["N", 0.3363, 0.5094, 0.6058], ["N", 0.4984, 0.832, 0.6094], ["N", 0.4989, 0.3432, 0.6076], ["N", 0.6679, 0.6763, 0.6061], ["N", 0.8375, 0.0056, 0.6066], ["N", 0.6733, 0.1741, 0.6072], ["N", 0.8297, 0.5026, 0.6045], ["N", 0.0021, 0.8382, 0.6057], ["N", 0.0037, 0.3407, 0.6063], ["Ga", 0.1672, 0.6666, 0.5643], ["Ga", 0.3347, 0.0001, 0.5632], ["Ga", 0.167, 0.1667, 0.5617], ["Ga", 0.3347, 0.5028, 0.5633], ["Ga", 0.4989, 0.832, 0.5651], ["Ga", 0.4999, 0.3356, 0.5635], ["Ga", 0.6661, 0.668, 0.5632], ["Ga", 0.8332, 0.0002, 0.5634], ["Ga", 0.6676, 0.1673, 0.5637], ["Ga", 0.8332, 0.5, 0.5624], ["Ga", 0.0006, 0.834, 0.5628], ["Ga", 0.9997, 0.3343, 0.5632], ["N", 0.0, 0.5, 0.549], ["N", 0.1667, 0.8333, 0.549], ["N", 0.0, 0.0, 0.549], ["N", 0.1667, 0.3333, 0.549], ["N", 0.3333, 0.6667, 0.549], ["N", 0.3333, 0.1667, 0.549], ["N", 0.5, 0.5, 0.549], ["N", 0.6667, 0.8333, 0.549], ["N", 0.5, 0.0, 0.549], ["N", 0.6667, 0.3333, 0.549], ["N", 0.8333, 0.6667, 0.549], ["N", 0.8333, 0.1667, 0.549], ["Ga", 0.0, 0.5, 0.5057], ["Ga", 0.1667, 0.8333, 0.5057], ["Ga", 0.0, 0.0, 0.5057], ["Ga", 0.1667, 0.3333, 0.5057], ["Ga", 0.3333, 0.6667, 0.5057], ["Ga", 0.3333, 0.1667, 0.5057], ["Ga", 0.5, 0.5, 0.5057], ["Ga", 0.6667, 0.8333, 0.5057], ["Ga", 0.5, 0.0, 0.5057], ["Ga", 0.6667, 0.3333, 0.5057], ["Ga", 0.8333, 0.6667, 0.5057], ["Ga", 0.8333, 0.1667, 0.5057], ["N", 0.1667, 0.6667, 0.4915], ["N", 0.3333, 1.0, 0.4915], ["N", 0.1667, 0.1667, 0.4915], ["N", 0.3333, 0.5, 0.4915], ["N", 0.5, 0.8333, 0.4915], ["N", 0.5, 0.3333, 0.4915], ["N", 0.6667, 0.6667, 0.4915], ["N", 0.8333, 1.0, 0.4915], ["N", 0.6667, 0.1667, 0.4915], ["N", 0.8333, 0.5, 0.4915], ["N", 0.0, 0.8333, 0.4915], ["N", 1.0, 0.3333, 0.4915], ["Ga", 0.1667, 0.6667, 0.4483], ["Ga", 0.3333, 1.0, 0.4483], ["Ga", 0.1667, 0.1667, 0.4483], ["Ga", 0.3333, 0.5, 0.4483], ["Ga", 0.5, 0.8333, 0.4483], ["Ga", 0.5, 0.3333, 0.4483], ["Ga", 0.6667, 0.6667, 0.4483], ["Ga", 0.8333, 1.0, 0.4483], ["Ga", 0.6667, 0.1667, 0.4483], ["Ga", 0.8333, 0.5, 0.4483], ["Ga", 0.0, 0.8333, 0.4483], ["Ga", 1.0, 0.3333, 0.4483], ["N", 0.0, 0.5, 0.4341], ["N", 0.1667, 0.8333, 0.4341], ["N", 0.0, 0.0, 0.4341], ["N", 0.1667, 0.3333, 0.4341], ["N", 0.3333, 0.6667, 0.4341], ["N", 0.3333, 0.1667, 0.4341], ["N", 0.5, 0.5, 0.4341], ["N", 0.6667, 0.8333, 0.4341], ["N", 0.5, 0.0, 0.4341], ["N", 0.6667, 0.3333, 0.4341], ["N", 0.8333, 0.6667, 0.4341], ["N", 0.8333, 0.1667, 0.4341], ["Ga", 0.0, 0.5, 0.3908], ["Ga", 0.1667, 0.8333, 0.3908], ["Ga", 0.0, 0.0, 0.3908], ["Ga", 0.1667, 0.3333, 0.3908], ["Ga", 0.3333, 0.6667, 0.3908], ["Ga", 0.3333, 0.1667, 0.3908], ["Ga", 0.5, 0.5, 0.3908], ["Ga", 0.6667, 0.8333, 0.3908], ["Ga", 0.5, 0.0, 0.3908], ["Ga", 0.6667, 0.3333, 0.3908], ["Ga", 0.8333, 0.6667, 0.3908], ["Ga", 0.8333, 0.1667, 0.3908], ["N", 0.1667, 0.6667, 0.3767], ["N", 0.3333, 1.0, 0.3767], ["N", 0.1667, 0.1667, 0.3767], ["N", 0.3333, 0.5, 0.3767], ["N", 0.5, 0.8333, 0.3767], ["N", 0.5, 0.3333, 0.3767], ["N", 0.6667, 0.6667, 0.3767], ["N", 0.8333, 1.0, 0.3767], ["N", 0.6667, 0.1667, 0.3767], ["N", 0.8333, 0.5, 0.3767], ["N", 0.0, 0.8333, 0.3767], ["N", 1.0, 0.3333, 0.3767], ["H", 0.3333, 1.0, 0.3541], ["H", 0.1667, 0.1667, 0.3541], ["H", 0.3333, 0.5, 0.3541], ["H", 0.5, 0.8333, 0.3541], ["H", 0.6667, 0.6667, 0.3541], ["H", 0.6667, 0.1667, 0.3541], ["H", 0.8333, 0.5, 0.3541], ["H", 0.0, 0.8333, 0.3541], ["H", 1.0, 0.3333, 0.3541], ["Ga", 0.9956, 0.4913, 0.0021], ["Ga", 0.1639, 0.8296, 0.001], ["Ga", 0.0025, 0.0031, 0.9989], ["Ga", 0.1633, 0.3282, 0.001], ["Ga", 0.3314, 0.659, 0.0041], ["Ga", 0.3287, 0.1592, 0.9991], ["Ga", 0.4983, 0.4903, 0.9957], ["Ga", 0.6776, 0.8336, 0.9965], ["Ga", 0.5021, 0.9921, 0.9991], ["Ga", 0.661, 0.3284, 0.0019], ["Ga", 0.8324, 0.6586, 0.9984], ["Ga", 0.8311, 0.1668, 0.0034], ["N", 0.1659, 0.6615, 0.0145], ["N", 0.3345, 0.9933, 0.0134], ["N", 0.167, 0.1633, 0.0149], ["N", 0.3365, 0.496, 0.0136], ["N", 0.5037, 0.8247, 0.0127], ["N", 0.4941, 0.3272, 0.0142], ["N", 0.6651, 0.6621, 0.0113], ["N", 0.8338, 0.9971, 0.0141], ["N", 0.6603, 0.1619, 0.0155], ["N", 0.8297, 0.4951, 0.0151], ["N", 0.9958, 0.8311, 0.0133], ["N", 0.9983, 0.3311, 0.0165], ["Ga", 0.1661, 0.6662, 0.0581], ["Ga", 0.3342, 0.0001, 0.0568], ["Ga", 0.1667, 0.1659, 0.0574], ["Ga", 0.3346, 0.4985, 0.0572], ["Ga", 0.5021, 0.8334, 0.0571], ["Ga", 0.4986, 0.3327, 0.057], ["Ga", 0.6658, 0.6659, 0.0557], ["Ga", 0.8336, 0.9988, 0.0572], ["Ga", 0.6655, 0.1665, 0.0579], ["Ga", 0.8323, 0.4998, 0.0577], ["Ga", 0.9984, 0.8333, 0.0568], ["Ga", 0.0, 0.3333, 0.0585], ["N", 0.0, 0.5, 0.0716], ["N", 0.1667, 0.8333, 0.0716], ["N", 0.0, 0.0, 0.0716], ["N", 0.1667, 0.3333, 0.0716], ["N", 0.3333, 0.6667, 0.0716], ["N", 0.3333, 0.1667, 0.0716], ["N", 0.5, 0.5, 0.0716], ["N", 0.6667, 0.8333, 0.0716], ["N", 0.5, 0.0, 0.0716], ["N", 0.6667, 0.3333, 0.0716], ["N", 0.8333, 0.6667, 0.0716], ["N", 0.8333, 0.1667, 0.0716], ["Ga", 0.0, 0.5, 0.1149], ["Ga", 0.1667, 0.8333, 0.1149], ["Ga", 0.0, 0.0, 0.1149], ["Ga", 0.1667, 0.3333, 0.1149], ["Ga", 0.3333, 0.6667, 0.1149], ["Ga", 0.3333, 0.1667, 0.1149], ["Ga", 0.5, 0.5, 0.1149], ["Ga", 0.6667, 0.8333, 0.1149], ["Ga", 0.5, 0.0, 0.1149], ["Ga", 0.6667, 0.3333, 0.1149], ["Ga", 0.8333, 0.6667, 0.1149], ["Ga", 0.8333, 0.1667, 0.1149], ["N", 0.1667, 0.6667, 0.1291], ["N", 0.3333, 1.0, 0.1291], ["N", 0.1667, 0.1667, 0.1291], ["N", 0.3333, 0.5, 0.1291], ["N", 0.5, 0.8333, 0.1291], ["N", 0.5, 0.3333, 0.1291], ["N", 0.6667, 0.6667, 0.1291], ["N", 0.8333, 1.0, 0.1291], ["N", 0.6667, 0.1667, 0.1291], ["N", 0.8333, 0.5, 0.1291], ["N", 0.0, 0.8333, 0.1291], ["N", 1.0, 0.3333, 0.1291], ["Ga", 0.1667, 0.6667, 0.1723], ["Ga", 0.3333, 1.0, 0.1723], ["Ga", 0.1667, 0.1667, 0.1723], ["Ga", 0.3333, 0.5, 0.1723], ["Ga", 0.5, 0.8333, 0.1723], ["Ga", 0.5, 0.3333, 0.1723], ["Ga", 0.6667, 0.6667, 0.1723], ["Ga", 0.8333, 1.0, 0.1723], ["Ga", 0.6667, 0.1667, 0.1723], ["Ga", 0.8333, 0.5, 0.1723], ["Ga", 0.0, 0.8333, 0.1723], ["Ga", 1.0, 0.3333, 0.1723], ["N", 0.0, 0.5, 0.1865], ["N", 0.1667, 0.8333, 0.1865], ["N", 0.0, 0.0, 0.1865], ["N", 0.1667, 0.3333, 0.1865], ["N", 0.3333, 0.6667, 0.1865], ["N", 0.3333, 0.1667, 0.1865], ["N", 0.5, 0.5, 0.1865], ["N", 0.6667, 0.8333, 0.1865], ["N", 0.5, 0.0, 0.1865], ["N", 0.6667, 0.3333, 0.1865], ["N", 0.8333, 0.6667, 0.1865], ["N", 0.8333, 0.1667, 0.1865], ["Ga", 0.0, 0.5, 0.2298], ["Ga", 0.1667, 0.8333, 0.2298], ["Ga", 0.0, 0.0, 0.2298], ["Ga", 0.1667, 0.3333, 0.2298], ["Ga", 0.3333, 0.6667, 0.2298], ["Ga", 0.3333, 0.1667, 0.2298], ["Ga", 0.5, 0.5, 0.2298], ["Ga", 0.6667, 0.8333, 0.2298], ["Ga", 0.5, 0.0, 0.2298], ["Ga", 0.6667, 0.3333, 0.2298], ["Ga", 0.8333, 0.6667, 0.2298], ["Ga", 0.8333, 0.1667, 0.2298], ["N", 0.1667, 0.6667, 0.2439], ["N", 0.3333, 1.0, 0.2439], ["N", 0.1667, 0.1667, 0.2439], ["N", 0.3333, 0.5, 0.2439], ["N", 0.5, 0.8333, 0.2439], ["N", 0.5, 0.3333, 0.2439], ["N", 0.6667, 0.6667, 0.2439], ["N", 0.8333, 1.0, 0.2439], ["N", 0.6667, 0.1667, 0.2439], ["N", 0.8333, 0.5, 0.2439], ["N", 0.0, 0.8333, 0.2439], ["N", 1.0, 0.3333, 0.2439], ["H", 0.3333, 1.0, 0.2665], ["H", 0.1667, 0.1667, 0.2665], ["H", 0.3333, 0.5, 0.2665], ["H", 0.5, 0.8333, 0.2665], ["H", 0.6667, 0.6667, 0.2665], ["H", 0.6667, 0.1667, 0.2665], ["H", 0.8333, 0.5, 0.2665], ["H", 0.0, 0.8333, 0.2665], ["H", 1.0, 0.3333, 0.2665], ["O", 0.7797, 0.9801, 0.8615], ["Al", 0.6532, 0.1967, 0.8009], ["O", 0.51, 0.1676, 0.7081], ["O", 0.2742, 0.6063, 0.8735], ["O", 0.1993, 0.1852, 0.9129], ["O", 0.2867, 0.2585, 0.8056], ["O", 0.6953, 0.6237, 0.9076], ["Al", 0.276, 0.9742, 0.7333], ["O", 0.515, 0.8155, 0.8425], ["O", 0.6015, 0.0242, 0.8118], ["Al", 0.5058, 0.5315, 0.9185], ["Al", 0.0638, 0.8012, 0.8924], ["Al", 0.4271, 0.6388, 0.8527], ["O", 0.9272, 0.7896, 0.7332], ["O", 0.6122, 0.5497, 0.8221], ["O", 0.8927, 0.1647, 0.6605], ["Al", 0.5193, 0.9939, 0.6981], ["O", 0.9744, 0.2013, 0.9154], ["O", 0.2209, 0.9417, 0.9092], ["O", 0.0154, 0.189, 0.8136], ["Al", 0.3182, 0.3091, 0.8859], ["Al", 0.3158, 0.7038, 0.7027], ["Al", 0.0557, 0.1953, 0.679], ["Al", 0.659, 0.7745, 0.7582], ["O", 0.0685, 0.0447, 0.6589], ["O", 0.9094, 0.5761, 0.7564], ["O", 0.548, 0.9809, 0.9606], ["Al", 0.7919, 0.1971, 0.7413], ["O", 0.5213, 0.2175, 0.8177], ["Al", 0.637, 0.0022, 0.8508], ["O", 0.9249, 0.4763, 0.659], ["O", 0.8208, 0.319, 0.8146], ["O", 0.826, 0.533, 0.7054], ["O", 0.1717, 0.8699, 0.6599], ["O", 0.5524, 0.0332, 0.6608], ["O", 0.4236, 0.4707, 0.7668], ["Al", 0.8058, 0.358, 0.8531], ["Al", 0.2301, 0.5704, 0.7997], ["Al", 0.9811, 0.3224, 0.7994], ["O", 0.9696, 0.8686, 0.9143], ["Al", 0.5853, 0.7194, 0.6859], ["Al", 0.3072, 0.4535, 0.6822], ["Al", 0.7856, 0.7005, 0.8106], ["O", 0.9759, 0.5163, 0.9621], ["O", 0.428, 0.0243, 0.8611], ["O", 0.6295, 0.6677, 0.7213], ["Si", 0.3904, 0.1176, 0.8391], ["Al", 0.0039, 0.7555, 0.7652], ["O", 0.9576, 0.3743, 0.8732], ["Al", 0.7666, 0.6024, 0.7386], ["Al", 0.4385, 0.4501, 0.8036], ["O", 0.7491, 0.4702, 0.8627], ["Al", 0.1514, 0.8144, 0.8216], ["O", 0.1107, 0.7768, 0.8581], ["O", 0.4749, 0.3583, 0.9062], ["O", 0.6059, 0.4291, 0.7383], ["O", 0.3462, 0.8875, 0.7134], ["O", 0.0692, 0.0543, 0.7668], ["Al", 0.5702, 0.8786, 0.9309], ["Al", 0.666, 0.1614, 0.941], ["Al", 0.7855, 0.0264, 0.6851], ["O", 0.0369, 0.0168, 0.8501], ["O", 0.5242, 0.7846, 0.7747], ["O", 0.794, 0.3183, 0.9198], ["O", 0.0914, 0.4705, 0.8238], ["O", 0.7159, 0.043, 0.9174], ["Al", 0.1281, 0.4466, 0.8604], ["O", 0.0007, 0.6388, 0.9151], ["Al", 0.6718, 0.5741, 0.8652], ["O", 0.4299, 0.851, 0.9064], ["O", 0.1415, 0.3472, 0.9635], ["O", 0.6469, 0.3706, 0.6618], ["Al", 0.9646, 0.9644, 0.7336], ["O", 0.2604, 0.0069, 0.8155], ["Al", 0.1523, 0.1902, 0.8363], ["O", 0.1986, 0.3234, 0.6555], ["O", 0.9307, 0.3531, 0.7271], ["Al", 0.87, 0.0648, 0.9417], ["Al", 0.4718, 0.4868, 0.731], ["Al", 0.809, 0.7524, 0.932], ["O", 0.5072, 0.136, 0.922], ["O", 0.1764, 0.0162, 0.7084], ["O", 0.322, 0.1954, 0.8575], ["O", 0.1303, 0.4486, 0.7713], ["O", 0.6531, 0.3208, 0.9603], ["O", 0.8101, 0.9381, 0.7534], ["Al", 0.3331, 0.646, 0.9116], ["Al", 0.4747, 0.8431, 0.805], ["O", 0.5038, 0.8128, 0.6974], ["Al", 0.8229, 0.4724, 0.9385], ["O", 0.6567, 0.2131, 0.7613], ["O", 0.1446, 0.3251, 0.706], ["O", 0.8153, 0.6288, 0.9575], ["O", 0.3632, 0.5525, 0.8182], ["Al", 0.1504, 0.3027, 0.9284], ["O", 0.2297, 0.6435, 0.9412], ["O", 0.4948, 0.4492, 0.9564], ["O", 0.0144, 0.0376, 0.9581], ["O", 0.8328, 0.8991, 0.8098], ["O", 0.7142, 0.8641, 0.6643], ["O", 0.4996, 0.5572, 0.8733], ["O", 0.1412, 0.599, 0.7191], ["O", 0.4137, 0.373, 0.6985], ["O", 0.2995, 0.4531, 0.9131], ["O", 0.9781, 0.7499, 0.804], ["Al", 0.4829, 0.2739, 0.6831], ["O", 0.3465, 0.5552, 0.7171], ["O", 0.8158, 0.1637, 0.964], ["O", 0.1782, 0.877, 0.7629], ["O", 0.8084, 0.7506, 0.8515], ["O", 0.3386, 0.1485, 0.6605], ["O", 0.811, 0.6477, 0.6575], ["O", 0.6991, 0.0736, 0.7123], ["O", 0.1311, 0.8029, 0.9615], ["Al", 0.3949, 0.9893, 0.8997], ["Si", 0.8706, 0.9218, 0.8461], ["Al", 0.9162, 0.0513, 0.7853], ["O", 0.3157, 0.1421, 0.9587], ["Al", 0.2389, 0.1044, 0.7834], ["Al", 0.538, 0.2505, 0.7434], ["Al", 0.8453, 0.221, 0.8954], ["O", 0.9387, 0.0541, 0.7042], ["O", 0.3661, 0.1349, 0.7558], ["Al", 0.9599, 0.522, 0.7249], ["Al", 0.4751, 0.2707, 0.939], ["O", 0.1935, 0.3284, 0.8618], ["O", 0.2786, 0.6149, 0.6657], ["Si", 0.1859, 0.0104, 0.6729], ["Si", 0.0958, 0.6602, 0.9444], ["O", 0.7425, 0.8645, 0.9529], ["O", 0.7331, 0.6743, 0.7724], ["O", 0.8758, 0.1828, 0.7725], ["O", 0.7152, 0.1752, 0.866], ["Al", 0.1449, 0.0261, 0.9317], ["O", 0.5001, 0.6923, 0.9285], ["Al", 0.1392, 0.4387, 0.732], ["O", 0.2788, 0.7523, 0.806], ["O", 0.4913, 0.5732, 0.6615], ["Si", 0.8066, 0.5105, 0.6702]]}, "definitions": "The barrier for holes is the channel's valence edge less the insulator's, and that for electrons is the insulator's conduction edge less the channel's. By our own rule, the glass's valence edge passes over one filled level for every 20 anions, which in oxides usually puts it 0.2 to 0.7 eV under the highest, and with nitrogen can put it further. Its conduction edge passes over up to as many empty levels that are spread over fewer than ten atoms.", "notes_on_the_results": {"known_limit": "Against 12 measured cases on GaN and SiC, ten of this method's conduction edges were within about 0.8 eV, as often high as low. MgO's was about 3 eV too low, and that of an oxide of Al and Ti 1.5 eV too high. So a change in the barrier for electrons between insulators was no better than predicting none. "}, "run_times": ["r²SCAN and HSE06 on the channel's crystal (4 atoms): 11 s on 16 vCPUs (Intel Xeon).", "melt, quench and vibrations of the glass with PET-MAD, 6 runs (125 atoms): 2,697 to 4,099 s each on 4 vCPUs (AMD EPYC).", "r²SCAN relaxation of the glass in the DFT code, 6 runs (125 atoms): 99 to 333 s each on 16 vCPUs (AMD EPYC, Intel Xeon).", "levels of the glass in the DFT code, once with HSE06 and twice with dielectric-dependent PBE0, 6 runs (125 atoms): 133 to 356 s each on 16 vCPUs (AMD EPYC, Intel Xeon).", "melt and quench of the insulator on the channel with PET-MAD, 10 runs (307 atoms): 721 to 2,432 s each on 16 vCPUs (AMD EPYC, Intel Xeon).", "r²SCAN relaxation of the stack in the DFT code, 10 runs (397 atoms): 259 to 775 s each on 16 vCPUs (AMD EPYC, Intel Xeon)."]}